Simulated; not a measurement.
{"material": "amorphous Ge₄₇Te₃₆Se₁₇", "family": "selector and phase-change alloys", "design": {"base": "Ge", "second": "Se", "second_percent": 17, "third": "Te", "third_percent": 36, "fourth": null, "fourth_percent": 0}, "nominal_atomic_percent": {"Ge": 47.0, "Se": 17.0, "Te": 36.0}, "method": "A learned potential (a NEP) cooled 6 melts of about 100 atoms (starting temperature 1200 K) at 0.7 to 2.1 K/ps, under 0.3 GPa, and another, PET-MAD, annealed them. r²SCAN+rVV10 then relaxed each glass's atoms and volume at 0 K. The melts were cooled under a load, which was chosen to bring six trial glasses near their measured densities. So fast a quench leaves more disorder than a real glass has, and the composition may really crystallise or unmix. The cells were relaxed in r²SCAN+rVV10 at one k-point, without spin, first by VASP and then more tightly by our DFT code, which moved a cell's atoms by up to 0.96 Å. The density, the neighbours, the spectrum and HSE06's levels are our DFT code's, of the cells as it left them. The moduli, the formation energy and any dielectric constant are VASP's, of the cells as VASP had left them. A cell counts as relaxed if no force is over 0.15 eV/Å. A learned potential proposes how the ions follow a strain or a field, and directions in which it slides are pinned. That can leave one cell's modulus a fifth too high. The moduli are Voigt's averages, an upper bound. Neighbours are counted within 0.4 Å of the sum of their covalent radii but not across four-membered rings, and their means are over the atoms. The mean bond length averages each kind of bond's median. The formation energy is from the elements' crystals and molecules, whose runs had their own cutoff and k-meshes, with no correction. The electrons' responses are plain r²SCAN's. The spectrum is our DFT code's, of independent electrons on a 2×2×2 mesh, with the empty bands raised by HSE06's shift. Tauc's line is fitted where α is 100,000 to 400,000 per cm. The index is at 1550 nm, from that spectrum alone. The index leaves out the defects' absorption, below the Tauc gap or under 0.25 eV in r²SCAN. A nearly gapless cell's index can be a fifth from the others'. In plain r²SCAN the mean gap of the cells is 0.46 eV at Γ, but 0.22 eV on the spectrum's mesh, so a gap at Γ can overstate a cell's band gap.", "check_against_measurements": {"summary": "Against measurements on chalcogenide films and glasses, this method's mean error, and its root-mean-square error in a change, were: density 3% low and 4% (32 cases, and 1 with no value); Young's modulus 14% low and 20% (32 cases); index 7% high and 11% (18 cases); dielectric constant κ 4% high and 24% (8 cases, and 2 with no value); Tauc gap 22% low and 29% (27 cases). Over amorphous materials of all sorts, they were 1% high and 2% for 50 bond lengths, and 1% high and 13% for 53 coordination numbers. Between like materials the Tauc gap did no better than predicting no change. There were too few cases to judge dielectric constant κ. No formation energy or thermal conductivity was compared. The check didn't have our DFT code's relaxation, spectra and levels, so the errors with those are untested.", "properties": {"density": {"bar": "met", "least_change_taken_as_resolved": "10%"}, "Young's modulus": {"bar": "missed, with an error in a change of 20%, against a bar of 13% and 44% for predicting no change", "least_change_taken_as_resolved": "22%"}, "refractive index": {"bar": "missed, with an error in a change of 11%, against a bar of 3.5% and 22% for predicting no change", "least_change_taken_as_resolved": "13%"}, "mean bond length": {"bar": "missed, with an error in a change of 2.7% among films, against a bar of 2% and 22% for predicting no change", "least_change_taken_as_resolved": "4%"}, "mean coordination number": {"bar": "missed, with an error in a change of 13% (15% among films), against a bar of 10% and 69% for predicting no change", "least_change_taken_as_resolved": "17%"}}, "failed": {"Tauc gap, between like materials": "an error in a change of 29%, against a bar of 9% and 24% for predicting no change"}}, "density_g_per_cm3": {"mean": 5.253, "standard_error": 0.029, "cells": 6}, "youngs_modulus_gpa": null, "refractive_index": {"mean": 4.315, "standard_error": 0.071, "cells": 6}, "tauc_gap_ev": {"mean": 0.44, "standard_error": 0.094, "cells": 6}, "mean_coordination": {"mean": 2.957, "standard_error": 0.02, "cells": 6}, "mean_bond_length_angstrom": {"mean": 2.63, "standard_error": 0.006, "cells": 6}, "formation_energy_ev_per_atom": {"mean": 0.001, "standard_error": 0.002, "cells": 6}, "reuss_lower_bound_on_youngs_modulus_gpa": null, "neighbours": {"Ge": {"Ge": {"number": 0.787, "median_distance_angstrom": 2.553}, "Se": {"number": 0.855, "median_distance_angstrom": 2.467}, "Te": {"number": 1.887, "median_distance_angstrom": 2.718}}, "Se": {"Ge": {"number": 2.363, "median_distance_angstrom": 2.467}}, "Te": {"Ge": {"number": 2.463, "median_distance_angstrom": 2.718}, "Te": {"number": 0.028, "median_distance_angstrom": 2.838}}}, "spectrum": {"note": "Near and below the gap it includes the defect states that so fast a quench leaves. There one cell's transition can dominate, and so coarse a mesh can exaggerate it. Points that those lowest transitions dominate are left out.", "photon_energy_ev": [0.9, 1.4, 1.9, 2.4, 2.9, 3.4], "epsilon_2": [7.82, 8.987, 11.407, 12.809, 14.202, 14.72]}, "each_cells_hse06_gap_between_levels_at_gamma_ev": [0.531, 0.866, 0.778, 0.691, 0.457, 0.755], "hse06_shift_of_the_spectrum_ev": 0.277, "each_cells_refractive_index": [4.558, 4.092, 4.395, 4.336, 4.292, 4.344], "notes_on_the_results": {"why_null": "Values of youngs_modulus_gpa and reuss_lower_bound_on_youngs_modulus_gpa that aren't known to be sound are left out.", "remarks": ["1 of the 6 melts showed Bragg peaks at first, and ended amorphous only when cooled again, faster.", "Cell 1 gave no response to a field. As VASP had left it, its gap in r²SCAN is under 0.25 eV, which is too narrow for a finite field.", "Cell 2 gave no response to a field. The electrons didn't reach self-consistency.", "Cell 3 gave no response to a field. As VASP had left it, its gap in r²SCAN is under 0.25 eV, which is too narrow for a finite field.", "Cell 4 gave no response to a field. As VASP had left it, its gap in r²SCAN is under 0.25 eV on the spectrum's finer mesh, which is too narrow for a finite field, and its response is left out.", "HSE06's highest filled and lowest empty levels at Γ may be a defect's.", "HSE06's shift is how much further apart it puts the six levels on each side of the gap, on average, than r²SCAN does.", "Tauc's line is fitted to the cells' mean r²SCAN spectrum of independent electrons, raised by HSE06's shift, where α is 100,000 to 400,000 cm⁻¹.", "The cells that have a spectrum have a mean density of 5.253 g/cm³.", "These cells' mean spectrum absorbs at the index's wavelength (α is about 70,000 cm⁻¹), so that figure is the real part."]}, "run_times": ["melt and quench on a learned NEP in LAMMPS, and an anneal on PET-MAD-S 1.6, 6 runs (100 atoms): 724 to 903 s each on 4 vCPUs (Intel Xeon).", "r²SCAN+rVV10 relaxation in our DFT code, 6 runs (100 atoms): 58 to 339 s each on 8 vCPUs (AMD EPYC, Intel Xeon).", "r²SCAN optical spectrum and HSE06 levels in our DFT code, 6 runs (100 atoms): 104 to 175 s each on 16 vCPUs (AMD EPYC)."]}